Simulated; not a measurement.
{"formula": "NiHfAsO6", "space_group": "P4_2nm", "property": "magnetic ordering temperature, exchange couplings and magnons", "method": {"name": "r²SCAN+U (U = 2.4 eV on Ni) fit to collinear orders' energies, with a classical Monte Carlo", "program": "The DFT code and UppASD 6.0.2", "known_error": "On oxides and fluorides with a U it was mostly too low, and came within a quarter of the measured ordering temperature for 7 of 9 in our first test but only 1 of 11 in a second, where it gave 0.1 to 2 times the measured one, and it was far too high for a ferromagnetic iodide."}, "notes": ["These values belong to the calculated collinear order, which may well not be the real one, and another order would have others.", "The couplings are from the energies of collinear orders, with the relaxed crystal held. 14 runs were made, in cells of up to 36 atoms. The k-meshes have 96 to 192 points. The order's distortion, which is averaged out of the structure, is left out of these runs too. It lowers the calculated order, so the model can understate that order's stability and its ordering temperature.", "The Curie–Weiss temperature is much rougher than an ordering temperature, and can have the wrong sign where couplings compete.", "A coupling's neighbours are the number of such pairs that an atom of its first site has, on average.", "With the same couplings, quantum spins S would have mean-field and Curie–Weiss temperatures (S + 1)/S times as large as these classical ones.", "With a U the couplings and magnons may still be too strong. Classical spins order too low, which can hide that in the temperature.", "The values leave out spin–orbit coupling.", "The remaining notes are on the crystal's structure and ground state.", "In our tests on oxides, the gap in r²SCAN with a U missed measured ones by 0.5 eV on average, and was about as often too wide as too narrow.", "r²SCAN+U can choose the wrong magnetic order, or give one to a crystal that really has none."], "caution": "Some of these results are doubtful; see the notes after them.", "structure": {"cell": {"a": 4.616, "c": 8.863}, "sites": [["Ni", "2a", 0, 0, 0], ["Hf", "2a", 0, 0, 0.3298], ["As", "2a", 0, 0, 0.666], ["O", "4c", 0.1794, 0.1794, 0.8268], ["O", "4c", 0.1896, 0.1896, 0.5178], ["O", "4c", 0.2139, 0.2139, 0.1658]], "relaxed_in": "r²SCAN+U (U = 2.4 eV on Ni)", "starting_structure": "a calculated one from the Alexandria database"}, "values": {"curie_temperature_K": null, "mean_field_temperature_K": null, "curie_weiss_temperature_K": 53, "model_keeps_the_order": null, "magnon_bandwidth_meV": null, "mean_spins_with_what_they_induce_μB": {"Ni": 1.0}, "chief_couplings": [{"pair": "Ni–Ni", "distance_Å": 4.62, "neighbours": 4, "J_meV": 0.54}, {"pair": "Ni–Ni", "distance_Å": 5.5, "neighbours": 4, "J_meV": 5.24}, {"pair": "Ni–Ni", "distance_Å": 5.5, "neighbours": 4, "J_meV": -0.26}, {"pair": "Ni–Ni", "distance_Å": 6.53, "neighbours": 2, "J_meV": -4.15}]}, "ground_state": {"method": "r²SCAN+U", "program": "dft", "energy_above_hull_meV_per_atom": 156, "magnetic_order": "ferromagnetic", "kind_of_order_is_decided_in_this_method": false}, "notes_on_the_results": {"notes": ["They are fitted to E = −Σ J e·e over pairs of unit vectors, so a positive J favours parallel spins. There are 5 couplings, out to 8.9 Å, which take in those of longer bonds. Of the couplings, 1 is too small to tell from none, and taken as none. The fit has no separate term for 3 bonds within that reach, the shortest at 6.53 Å, so their couplings are either missing or taken in by others. The fit misses the energies by 0.35 meV per spin, where those energies span 24 meV per spin. So large a misfit could hide weak couplings that matter, so the results are rough. In this method it is a metal, whose couplings can reach much further than these cells show, so the fit is rougher than an insulator's.", "All of one atom's couplings add up to: Ni +13.8 meV.", "Cooled in UppASD, the model ends in a spiral or canted state, 0.67 meV per spin below this order. That gain is 8.9% of the cooled state's energy. In that state the Ni–Ni pairs at 5.50 Å that are parallel in this order have a mean cosine of +0.70, and the Ni–Ni pairs at 6.53 Å that are parallel in this order have a mean cosine of −0.02. The gain is under twice what the fit misses its own energies by, so it doesn't show which state is really lower.", "In a classical Monte Carlo (UppASD) the cooled state orders at 16 K, against 59 K in mean field. Since that state isn't the collinear order that was calculated, neither of its temperatures is given as a value. Moments this small change their size as they turn, which the model leaves out, so the temperatures may be wrong by a factor of two or more.", "The remaining notes are on the crystal's structure and ground state.", "The magnetic order is undecided, since the lowest states are too close to rank with confidence.", "A distortion to a lower symmetry strains the crystal by up to 1.1% and shifts atoms by up to 0.07 Å, which is averaged out in the structure that is given."]}, "run_times": {"this_property": ["r²SCAN+U single point, 13 runs (spin-polarised): from 46 s (18 atoms, 192 k-points) to 2.3 min (36 atoms, 120 k-points) on 16 vCPUs (AMD EPYC), summing to 21 min.", "r²SCAN+U single point (18 atoms, 192 k-points, spin-polarised): 2.1 min on 4 vCPUs (AMD EPYC).", "UppASD, classical Heisenberg Monte Carlo temperature scan with the model's ground state (4 spins and 28 couplings per cell, supercells of some thousands of spins): 22 s on 16 vCPUs (AMD EPYC).", "Together these used 5.8 vCPU-hours."]}}